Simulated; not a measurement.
{"material": "Ni₃Sn₄ on β-Ga₂O₃(100)", "family": "contacts to zinc oxide and gallium oxide", "design": {"semiconductor": "beta-Ga2O3", "face": "(100)", "contact": "Ni3Sn4"}, "name": "Ni₃Sn₄ on β-Ga₂O₃(100)", "semiconductor": "beta-Ga2O3", "semiconductor_face": "(100)", "contact": "Ni3Sn4", "contact_structure": "relaxed from COD 2106093", "contact_space_group": "C2/m", "spin": "none, so any magnetic order is left out", "terminating_element": null, "segregated_element": null, "method": "Periodic cells of alternating semiconductor and contact, each with two interfaces and its own orientation of the contact, which takes the strain. The learned potential PET-MAD chose each cell's endings and arrangement. The DFT code then relaxed all but the semiconductor's middle in r²SCAN (PAW, 480 eV). A barrier joins r²SCAN's Fermi level to the bulk's HSE06 band edges through the electrostatic potential in that middle. It and the interface energy are means of the cell's two interfaces. The interface energy is against the bulk semiconductor and the strained contact, whose strain energy is the learned potential's, at the chemical potentials given, which are in the middle of any range that is left free, and against the pure element for any added atoms. That with no reservoir has each cell at the potentials that favour it least, of those that the two crystals allow. A relaxation has settled once its forces are under 0.12 eV/Å and the next step promises under 0.03 eV, or once they are under 0.35 eV/Å and two steps have gained under 0.03 eV.", "check_against_measurements": {"summary": "This method failed its comparison with measurements on such contacts. Against published electron barriers of 28 contacts on ZnO and β-Ga₂O₃, it was 0.57 eV off (root mean square), and 0.28 eV too low on average. The difference between two contacts was 0.75 eV off, which is worse than the 0.25 eV of predicting none, as it makes barriers vary with the metal far more than measured ones do. Compounds and interface energies are unchecked. That comparison came before the search was made to favour stoichiometric faces, and a rerun of most of its cases was still worse than predicting none. The calculated gaps of ZnO and β-Ga₂O₃ are only 2.50 and 4.19 eV, against a measured 3.35 (as quoted in Allen's thesis, University of Canterbury, 2008) and 4.88 (as quoted by Mock et al., Physical Review B 96, 245205, 2017), so hole barriers are probably too low. So these values are this method's, and aren't known to be a real contact's.", "properties": {}}, "notes": ["every interface is clean and at 0 K; the search lets the outer 3 to 4 Å of each crystal mix, which for a reactive metal can take up most or all of the contact, as that may be only 11 Å thick", "the search is short and can miss the lowest arrangement, and the barriers have no image lowering or band bending", "the k-mesh is shifted to leave out the zone's centre, so states at a band's very edge aren't sampled; a negative barrier means that the Fermi level lies in the band, and its size is rough", "in choosing the cells, any more or less O than a stoichiometric face has was priced at whichever end of the semiconductor's range of chemical potentials favours it least"], "caution": "Some of these results are doubtful; see the notes after them.", "electron_barrier_eV": 0.53, "hole_barrier_eV": 3.66, "hse06_band_gap_eV": 4.19, "interface_energy_J_per_m2": 1.28, "interface_energy_with_no_reservoir_J_per_m2": 1.43, "values_are": "means over the cells", "cells_without_a_result": 0, "barrier_standard_error_eV": 0.16, "barrier_standard_error_is": "from the 0.27 eV by which such a contact's cells usually scatter", "chemical_potentials_against_the_elements_eV": {"Ga": -2.61, "O": -1.74, "Ni": -0.29, "Sn": -0.21}, "cells": [{"contact_face": "(001)", "contact_strains_percent": [5.9, 1.2], "area_angstrom2": 52.9, "formula": "Ga48Ni15O72Sn24", "electron_barrier_eV": 0.26, "hole_barrier_eV": 3.93, "interface_energy_J_per_m2": 1.28, "k_mesh": [4, 4, 1], "largest_force_eV_per_angstrom": 0.05, "relaxation_settled": true, "thickest_mixed_layer_angstrom": 0.0, "contact_atoms": 39, "contact_atoms_over_3.6_angstrom_from_the_semiconductors": 30, "structure_from_the_learned_potential": {"lattice_angstrom": [[3.038, 5.808, 0.0], [-6.077, 5.808, 0.0], [-3.122, 2.828, 39.718]], "species": ["Sn", "Sn", "Sn", "Sn", "Ni", "Ni", "Sn", "Sn", "Sn", "Sn", "O", "O", "O", "O", "O", "O", "Ga", "Ga", "Ga", "Ga", "Ga", "Ga", "O", "O", "O", "O", "O", "O", "Ga", "Ga", "Ga", "Ga", "Ga", "Ga", "O", "O", "O", "O", "O", "O", "O", "O", "O", "O", "O", "O", "Ga", "Ga", "Ga", "Ga", "Ga", "Ga", "O", "O", "O", "O", "O", "O", "Ga", "Ga", "Ga", "Ga", "Ga", "Ga", "O", "O", "O", "O", "O", "O", "O", "O", "O", "O", "O", "O", "Ga", "Ga", "Ga", "Ga", "Ga", "Ga", "O", "O", "O", "O", "O", "O", "Ga", "Ga", "Ga", "Ga", "Ga", "Ga", "O", "O", "O", "O", "O", "O", "O", "O", "O", "O", "O", "O", "Ga", "Ga", "Ga", "Ga", "Ga", "Ga", "O", "O", "O", "O", "O", "O", "Ga", "Ga", "Ga", "Ga", "Ga", "Ga", "O", "O", "O", "O", "O", "O", "Ni", "Sn", "Sn", "Sn", "Sn", "Ni", "Ni", "Sn", "Sn", "Sn", "Sn", "Ni", "Ni", "Ni", "Ni", "Sn", "Sn", "Sn", "Sn", "Ni", "Ni", "Sn", "Sn", "Sn", "Sn", "Ni", "Ni", "Ni", "Ni"], "cartesian_positions_angstrom": [[-0.7, 8.051, -16.528], [2.343, 5.147, -16.525], [-1.433, 4.502, -15.852], [-4.486, 7.39, -15.814], [0.354, 6.178, -14.953], [-2.678, 9.078, -14.942], [-0.924, 10.666, -14.051], [2.02, 7.847, -14.055], [-1.721, 7.046, -13.679], [1.319, 4.167, -13.711], [-1.517, 7.46, -11.106], [-4.552, 7.505, -11.015], [-1.536, 1.68, -11.002], [1.522, 4.239, -11.06], [-1.515, 4.206, -11.009], [-1.523, 9.999, -10.969], [-0.017, 2.92, -10.742], [-3.043, 8.754, -10.722], [-3.026, 2.964, -10.726], [-1.516, 5.837, -10.093], [1.516, 5.862, -10.078], [-4.557, 5.861, -10.086], [-0.005, 5.866, -9.054], [-0.002, 0.058, -9.054], [-3.033, 5.882, -9.06], [0.004, 2.921, -8.861], [-3.038, 8.714, -8.852], [-3.044, 2.895, -8.853], [1.516, 2.944, -7.805], [-1.518, 2.943, -7.813], [-1.519, 8.753, -7.802], [-0.002, 5.767, -7.056], [3.038, 5.769, -7.056], [-3.038, 5.77, -7.058], [1.519, 4.57, -7.002], [-1.521, 4.569, -7.007], [-4.555, 4.572, -7.005], [1.521, 7.151, -6.899], [-4.558, 7.152, -6.897], [-1.52, 7.151, -6.894], [-3.037, 5.963, -5.07], [0.001, 0.155, -5.069], [0.001, 5.962, -5.071], [-3.038, 8.578, -4.931], [0.0, 2.77, -4.931], [0.0, 8.578, -4.931], [-1.519, 7.369, -4.864], [-4.557, 7.369, -4.864], [-1.519, 1.561, -4.864], [-3.038, 4.38, -4.054], [-3.038, 10.188, -4.054], [0.0, 4.38, -4.054], [-1.519, 4.423, -3.02], [-4.557, 4.423, -3.02], [1.519, 4.423, -3.02], [-1.519, 7.234, -2.931], [-4.557, 7.234, -2.931], [1.519, 7.234, -2.931], [0.0, 7.276, -1.897], [-3.038, 7.276, -1.897], [0.0, 1.469, -1.897], [-1.519, 4.288, -1.087], [-1.519, 10.096, -1.087], [1.519, 4.288, -1.087], [0.0, 3.079, -1.02], [-3.038, 3.079, -1.02], [-3.038, 8.886, -1.02], [0.0, 5.69, -0.913], [-3.038, 5.69, -0.913], [-3.038, 11.498, -0.913], [-1.519, 4.504, 0.913], [-4.557, 4.504, 0.913], [1.519, 4.504, 0.913], [-1.519, 7.116, 1.02], [-4.557, 7.116, 1.02], [1.519, 7.116, 1.02], [0.0, 5.907, 1.087], [-3.038, 5.907, 1.087], [0.0, 0.099, 1.087], [-1.519, 2.918, 1.897], [-1.519, 8.726, 1.897], [1.519, 2.918, 1.897], [0.0, 2.961, 2.931], [-3.038, 2.961, 2.931], [-3.038, 8.769, 2.931], [0.0, 5.772, 3.02], [-3.038, 5.772, 3.02], [-3.038, 11.58, 3.02], [1.519, 5.814, 4.054], [-1.519, 5.814, 4.054], [-4.557, 5.814, 4.054], [0.0, 2.826, 4.864], [0.0, 8.634, 4.864], [-3.038, 8.634, 4.864], [-4.557, 7.424, 4.931], [-1.519, 1.616, 4.931], [-1.519, 7.424, 4.931], [1.519, 4.232, 5.076], [-1.52, 4.233, 5.076], [-1.518, 10.041, 5.076], [-0.003, 3.044, 6.904], [-3.037, 8.853, 6.906], [-3.036, 3.044, 6.909], [-3.044, 11.431, 7.018], [0.002, 5.63, 7.012], [-3.037, 5.624, 7.02], [-4.559, 4.429, 7.052], [-1.516, 4.431, 7.051], [1.514, 4.426, 7.056], [-0.006, 1.443, 7.814], [-3.032, 7.254, 7.815], [0.003, 7.255, 7.822], [-4.559, 7.296, 8.856], [1.521, 7.286, 8.881], [-1.517, 7.261, 8.877], [-1.524, 10.129, 9.048], [-1.504, 4.332, 9.058], [1.504, 4.33, 9.068], [-3.036, 4.34, 10.062], [-3.041, 10.15, 10.083], [-0.003, 4.358, 10.105], [-4.551, 7.248, 10.726], [1.518, 7.25, 10.762], [-1.52, 7.299, 10.759], [0.012, 0.198, 10.966], [0.012, 8.517, 10.984], [-3.047, 5.964, 11.026], [-3.056, 8.512, 11.015], [0.0, 2.739, 11.106], [-0.004, 5.972, 11.101], [-0.024, 5.912, 13.328], [0.355, 3.344, 13.564], [-2.651, 6.217, 13.62], [-0.212, 8.413, 13.992], [2.542, 5.73, 13.971], [-4.681, 7.208, 14.813], [-1.642, 4.28, 14.908], [-2.862, 8.932, 15.664], [0.087, 5.958, 15.901], [-0.561, 2.45, 16.467], [-3.608, 5.384, 16.478], [-0.276, 8.532, 16.625], [2.78, 5.628, 16.576], [-2.107, 9.677, 18.144], [0.971, 6.778, 18.189], [-1.832, 7.039, 18.3], [1.261, 4.102, 18.296], [-2.439, 3.567, 18.912], [-5.486, 6.462, 18.904], [-0.677, 5.223, 19.807], [-3.731, 8.113, 19.844], [-1.958, 9.766, 20.732], [1.077, 6.863, 20.749], [-2.596, 6.306, 21.368], [0.421, 3.415, 21.366], [-2.31, 3.661, 21.474], [-5.348, 6.563, 21.467], [-4.144, 4.793, 23.038], [-1.105, 1.894, 23.044]]}, "structure_relaxed_in_r2scan": {"lattice_angstrom": [[3.038, 5.808, 0.0], [-6.077, 5.808, 0.0], [-3.141, 2.83, 39.786]], "species": ["Sn", "Sn", "Sn", "Sn", "Ni", "Ni", "Sn", "Sn", "Sn", "Sn", "O", "O", "O", "O", "O", "O", "Ga", "Ga", "Ga", "Ga", "Ga", "Ga", "O", "O", "O", "O", "O", "O", "Ga", "Ga", "Ga", "Ga", "Ga", "Ga", "O", "O", "O", "O", "O", "O", "O", "O", "O", "O", "O", "O", "Ga", "Ga", "Ga", "Ga", "Ga", "Ga", "O", "O", "O", "O", "O", "O", "Ga", "Ga", "Ga", "Ga", "Ga", "Ga", "O", "O", "O", "O", "O", "O", "O", "O", "O", "O", "O", "O", "Ga", "Ga", "Ga", "Ga", "Ga", "Ga", "O", "O", "O", "O", "O", "O", "Ga", "Ga", "Ga", "Ga", "Ga", "Ga", "O", "O", "O", "O", "O", "O", "O", "O", "O", "O", "O", "O", "Ga", "Ga", "Ga", "Ga", "Ga", "Ga", "O", "O", "O", "O", "O", "O", "Ga", "Ga", "Ga", "Ga", "Ga", "Ga", "O", "O", "O", "O", "O", "O", "Ni", "Sn", "Sn", "Sn", "Sn", "Ni", "Ni", "Sn", "Sn", "Sn", "Sn", "Ni", "Ni", "Ni", "Ni", "Sn", "Sn", "Sn", "Sn", "Ni", "Ni", "Sn", "Sn", "Sn", "Sn", "Ni", "Ni", "Ni", "Ni"], "cartesian_positions_angstrom": [[-0.674, 8.039, -16.636], [2.368, 5.125, -16.634], [-1.419, 4.445, -15.844], [-4.465, 7.346, -15.818], [0.367, 6.174, -15.067], [-2.672, 9.073, -15.036], [-0.978, 10.698, -14.062], [2.022, 7.819, -14.072], [-1.766, 6.982, -13.843], [1.269, 4.121, -13.843], [-1.515, 7.484, -11.01], [-4.548, 7.505, -10.955], [-1.541, 1.685, -10.926], [1.53, 4.23, -10.97], [-1.524, 4.209, -10.944], [-1.523, 10.004, -10.901], [-0.011, 2.933, -10.762], [-3.039, 8.756, -10.712], [-3.032, 2.96, -10.704], [-1.52, 5.851, -10.074], [1.516, 5.859, -10.047], [-4.556, 5.865, -10.066], [-0.01, 5.868, -9.006], [0.003, 0.062, -9.005], [-3.034, 5.878, -9.012], [0.003, 2.928, -8.843], [-3.037, 8.722, -8.817], [-3.044, 2.913, -8.81], [1.512, 2.948, -7.808], [-1.511, 2.949, -7.811], [-1.522, 8.76, -7.789], [-0.002, 5.763, -7.054], [3.038, 5.766, -7.054], [-3.037, 5.765, -7.057], [1.518, 4.564, -6.957], [-1.519, 4.562, -6.954], [-4.557, 4.568, -6.947], [1.522, 7.156, -6.866], [-4.559, 7.157, -6.865], [-1.521, 7.153, -6.86], [-3.038, 5.971, -5.036], [-0.001, 0.163, -5.036], [0.001, 5.971, -5.038], [-3.038, 8.578, -4.931], [0.0, 2.77, -4.931], [0.0, 8.578, -4.931], [-1.519, 7.369, -4.864], [-4.557, 7.369, -4.864], [-1.519, 1.561, -4.864], [-3.038, 4.38, -4.054], [-3.038, 10.188, -4.054], [0.0, 4.38, -4.054], [-1.519, 4.423, -3.02], [-4.557, 4.423, -3.02], [1.519, 4.423, -3.02], [-1.519, 7.234, -2.931], [-4.557, 7.234, -2.931], [1.519, 7.234, -2.931], [0.0, 7.276, -1.897], [-3.038, 7.276, -1.897], [0.0, 1.469, -1.897], [-1.519, 4.288, -1.087], [-1.519, 10.096, -1.087], [1.519, 4.288, -1.087], [0.0, 3.079, -1.02], [-3.038, 3.079, -1.02], [-3.038, 8.886, -1.02], [0.0, 5.69, -0.913], [-3.038, 5.69, -0.913], [-3.038, 11.498, -0.913], [-1.519, 4.504, 0.913], [-4.557, 4.504, 0.913], [1.519, 4.504, 0.913], [-1.519, 7.116, 1.02], [-4.557, 7.116, 1.02], [1.519, 7.116, 1.02], [0.0, 5.907, 1.087], [-3.038, 5.907, 1.087], [0.0, 0.099, 1.087], [-1.519, 2.918, 1.897], [-1.519, 8.726, 1.897], [1.519, 2.918, 1.897], [0.0, 2.961, 2.931], [-3.038, 2.961, 2.931], [-3.038, 8.769, 2.931], [0.0, 5.772, 3.02], [-3.038, 5.772, 3.02], [-3.038, 11.58, 3.02], [1.519, 5.814, 4.054], [-1.519, 5.814, 4.054], [-4.557, 5.814, 4.054], [0.0, 2.826, 4.864], [0.0, 8.634, 4.864], [-3.038, 8.634, 4.864], [-4.557, 7.424, 4.931], [-1.519, 1.616, 4.931], [-1.519, 7.424, 4.931], [1.516, 4.224, 5.039], [-1.523, 4.225, 5.04], [-1.52, 10.033, 5.038], [-0.006, 3.041, 6.862], [-3.038, 8.846, 6.867], [-3.042, 3.037, 6.872], [-3.047, 11.437, 6.953], [-0.004, 5.639, 6.959], [-3.04, 5.634, 6.964], [-4.561, 4.432, 7.05], [-1.521, 4.434, 7.053], [1.511, 4.431, 7.055], [-0.012, 1.436, 7.799], [-3.032, 7.25, 7.817], [-0.011, 7.248, 7.828], [-4.568, 7.289, 8.818], [1.518, 7.28, 8.842], [-1.525, 7.259, 8.865], [-1.533, 10.126, 8.996], [-1.513, 4.324, 9.007], [1.5, 4.323, 9.009], [-3.046, 4.328, 10.037], [-3.051, 10.142, 10.056], [-0.008, 4.34, 10.075], [-4.562, 7.242, 10.71], [1.507, 7.233, 10.75], [-1.53, 7.273, 10.79], [0.002, 0.192, 10.898], [0.011, 8.512, 10.936], [-3.076, 5.954, 10.958], [-3.071, 8.508, 10.952], [-0.004, 2.722, 11.046], [-0.004, 5.962, 11.006], [0.017, 5.883, 13.447], [0.42, 3.362, 13.629], [-2.574, 6.304, 13.638], [-0.11, 8.408, 13.981], [2.59, 5.725, 13.955], [-4.649, 7.206, 14.841], [-1.616, 4.322, 14.945], [-2.864, 8.958, 15.618], [0.098, 5.996, 15.942], [-0.566, 2.455, 16.506], [-3.598, 5.417, 16.508], [-0.3, 8.595, 16.623], [2.817, 5.653, 16.601], [-2.165, 9.657, 18.137], [0.927, 6.77, 18.201], [-1.852, 7.033, 18.298], [1.242, 4.096, 18.302], [-2.429, 3.584, 18.929], [-5.475, 6.478, 18.934], [-0.664, 5.225, 19.812], [-3.718, 8.12, 19.848], [-1.953, 9.767, 20.731], [1.069, 6.873, 20.754], [-2.572, 6.311, 21.384], [0.447, 3.421, 21.387], [-2.248, 3.692, 21.509], [-5.277, 6.587, 21.493], [-4.131, 4.756, 23.052], [-1.092, 1.86, 23.053]]}}, {"contact_face": "(001)", "contact_strains_percent": [-0.2, -4.5], "area_angstrom2": 70.6, "formula": "Ga64Ni23O96Sn36", "electron_barrier_eV": 0.63, "hole_barrier_eV": 3.55, "interface_energy_J_per_m2": 1.31, "k_mesh": [4, 4, 1], "largest_force_eV_per_angstrom": 0.118, "relaxation_settled": true, "thickest_mixed_layer_angstrom": 0.0, "contact_atoms": 59, "contact_atoms_over_3.6_angstrom_from_the_semiconductors": 50, "structure_from_the_learned_potential": {"lattice_angstrom": [[6.077, 5.808, 0.0], [-6.077, 5.808, 0.0], [0.837, -5.417, 40.643]], "species": ["Sn", "Sn", "Sn", "Ni", "Ni", "Ni", "Sn", "Sn", "Sn", "Sn", "Sn", "Sn", "Ni", "O", "O", "O", "O", "O", "O", "O", "O", "Ga", "Ga", "Ga", "Ga", "Ga", "Ga", "Ga", "Ga", "O", "O", "O", "O", "O", "O", "O", "O", "Ga", "Ga", "Ga", "Ga", "Ga", "Ga", "Ga", "Ga", "O", "O", "O", "O", "O", "O", "O", "O", "O", "O", "O", "O", "O", "O", "O", "O", "Ga", "Ga", "Ga", "Ga", "Ga", "Ga", "Ga", "Ga", "O", "O", "O", "O", "O", "O", "O", "O", "Ga", "Ga", "Ga", "Ga", "Ga", "Ga", "Ga", "Ga", "O", "O", "O", "O", "O", "O", "O", "O", "O", "O", "O", "O", "O", "O", "O", "O", "Ga", "Ga", "Ga", "Ga", "Ga", "Ga", "Ga", "Ga", "O", "O", "O", "O", "O", "O", "O", "O", "Ga", "Ga", "Ga", "Ga", "Ga", "Ga", "Ga", "Ga", "O", "O", "O", "O", "O", "O", "O", "O", "O", "O", "O", "O", "O", "O", "O", "O", "Ga", "Ga", "Ga", "Ga", "Ga", "Ga", "Ga", "Ga", "O", "O", "O", "O", "O", "O", "O", "O", "Ga", "Ga", "Ga", "Ga", "Ga", "Ga", "Ga", "Ga", "O", "O", "O", "O", "O", "O", "O", "O", "Ni", "Sn", "Sn", "Sn", "Sn", "Sn", "Sn", "Ni", "Ni", "Ni", "Sn", "Sn", "Sn", "Sn", "Sn", "Sn", "Ni", "Ni", "Ni", "Ni", "Ni", "Ni", "Sn", "Sn", "Sn", "Sn", "Sn", "Sn", "Ni", "Ni", "Ni", "Sn", "Sn", "Sn", "Sn", "Sn", "Sn", "Ni", "Ni", "Ni", "Ni", "Ni", "Ni", "Sn", "Sn", "Sn"], "cartesian_positions_angstrom": [[-1.626, 7.36, -16.076], [-1.591, 3.527, -16.06], [4.472, 5.405, -16.067], [2.11, 5.426, -15.197], [-3.968, 7.348, -15.188], [2.137, 9.33, -15.166], [-0.152, 9.296, -14.194], [-0.175, 1.542, -14.206], [-0.151, 5.445, -14.148], [2.851, 7.352, -13.733], [-3.378, 5.406, -13.628], [2.663, 3.531, -13.696], [-1.727, 7.38, -13.377], [-1.509, 7.452, -11.159], [1.531, 7.494, -11.048], [1.5, 1.68, -10.998], [1.535, 10.038, -11.001], [-1.521, 4.19, -11.005], [-1.518, 1.668, -10.968], [-1.507, 10.013, -10.952], [1.493, 4.22, -10.998], [3.028, 2.946, -10.763], [0.012, 8.772, -10.753], [-0.011, 2.928, -10.706], [-3.025, 2.946, -10.703], [-1.516, 5.843, -10.126], [-4.555, 5.865, -10.06], [1.512, 5.863, -10.088], [4.559, 5.846, -10.047], [-3.015, 5.879, -9.057], [-0.014, 5.889, -9.064], [3.022, 5.868, -9.039], [0.008, 0.055, -9.022], [3.045, 2.897, -8.872], [0.003, 8.702, -8.869], [-0.001, 2.923, -8.829], [-3.041, 2.918, -8.829], [-1.517, 8.75, -7.822], [1.532, 2.943, -7.812], [1.51, 8.752, -7.801], [-1.519, 2.948, -7.789], [-3.034, 5.771, -7.06], [-0.002, 5.77, -7.063], [3.036, 5.764, -7.055], [0.001, 11.573, -7.049], [4.557, 4.563, -7.001], [1.519, 4.568, -7.0], [-4.555, 4.569, -6.994], [-1.517, 4.574, -6.983], [-1.516, 7.157, -6.892], [-4.548, 7.153, -6.891], [1.514, 7.151, -6.889], [4.555, 7.149, -6.886], [-3.038, 5.964, -5.065], [0.001, 0.154, -5.065], [0.001, 5.963, -5.065], [3.039, 5.962, -5.066], [-3.038, 8.578, -4.931], [0.0, 2.77, -4.931], [0.0, 8.578, -4.931], [3.038, 8.578, -4.931], [-1.519, 7.369, -4.864], [1.519, 1.561, -4.864], [1.519, 7.369, -4.864], [-1.519, 1.561, -4.864], [-3.038, 4.38, -4.054], [0.0, 10.188, -4.054], [0.0, 4.38, -4.054], [3.038, 4.38, -4.054], [-1.519, 4.423, -3.02], [-4.557, 4.423, -3.02], [1.519, 4.423, -3.02], [4.557, 4.423, -3.02], [-1.519, 7.234, -2.931], [-4.557, 7.234, -2.931], [1.519, 7.234, -2.931], [4.557, 7.234, -2.931], [0.0, 7.276, -1.897], [-3.038, 7.276, -1.897], [3.038, 7.276, -1.897], [0.0, 1.469, -1.897], [-1.519, 4.288, -1.087], [1.519, 10.096, -1.087], [1.519, 4.288, -1.087], [-1.519, 10.096, -1.087], [0.0, 3.079, -1.02], [-3.038, 3.079, -1.02], [3.038, 3.079, -1.02], [0.0, 8.886, -1.02], [0.0, 5.69, -0.913], [-3.038, 5.69, -0.913], [3.038, 5.69, -0.913], [0.0, 11.498, -0.913], [-1.519, 4.504, 0.913], [-4.557, 4.504, 0.913], [1.519, 4.504, 0.913], [4.557, 4.504, 0.913], [-1.519, 7.116, 1.02], [-4.557, 7.116, 1.02], [1.519, 7.116, 1.02], [4.557, 7.116, 1.02], [0.0, 5.907, 1.087], [-3.038, 5.907, 1.087], [3.038, 5.907, 1.087], [0.0, 0.099, 1.087], [-1.519, 2.918, 1.897], [1.519, 8.726, 1.897], [1.519, 2.918, 1.897], [-1.519, 8.726, 1.897], [0.0, 2.961, 2.931], [-3.038, 2.961, 2.931], [3.038, 2.961, 2.931], [0.0, 8.769, 2.931], [0.0, 5.772, 3.02], [-3.038, 5.772, 3.02], [3.038, 5.772, 3.02], [0.0, 11.58, 3.02], [1.519, 5.814, 4.054], [-1.519, 5.814, 4.054], [4.557, 5.814, 4.054], [-4.557, 5.814, 4.054], [0.0, 2.826, 4.864], [3.038, 8.634, 4.864], [-3.038, 8.634, 4.864], [0.0, 8.634, 4.864], [1.519, 1.616, 4.931], [-1.519, 1.616, 4.931], [-1.519, 7.424, 4.931], [1.519, 7.424, 4.931], [1.52, 4.231, 5.064], [-1.518, 4.231, 5.065], [-1.52, 10.038, 5.064], [1.518, 10.038, 5.065], [-3.038, 3.049, 6.887], [0.0, 3.044, 6.889], [3.04, 3.038, 6.894], [-0.002, 8.851, 6.893], [3.04, 5.624, 6.991], [0.006, 11.434, 6.989], [-3.042, 5.636, 6.985], [-0.009, 5.628, 6.997], [1.515, 4.43, 7.048], [4.561, 4.428, 7.053], [-4.554, 4.43, 7.06], [-1.528, 4.433, 7.059], [3.041, 7.252, 7.792], [0.014, 1.443, 7.799], [-0.013, 7.252, 7.811], [-3.04, 7.251, 7.817], [4.565, 7.295, 8.828], [1.519, 7.299, 8.827], [-4.558, 7.262, 8.869], [-1.527, 7.266, 8.871], [1.51, 4.307, 9.021], [-1.504, 10.126, 9.037], [1.535, 10.158, 9.062], [-1.543, 4.339, 9.057], [3.036, 4.334, 10.047], [0.008, 10.162, 10.085], [-0.003, 4.355, 10.062], [-3.041, 4.335, 10.128], [4.544, 7.257, 10.701], [1.528, 7.244, 10.704], [-4.571, 7.275, 10.755], [-1.511, 7.258, 10.761], [3.038, 5.978, 10.938], [0.021, 5.99, 10.974], [-0.011, 0.19, 11.015], [-3.052, 8.512, 10.978], [0.024, 8.529, 11.019], [3.038, 8.496, 11.026], [-0.019, 2.735, 11.034], [-3.047, 5.949, 11.142], [-2.843, 5.839, 13.388], [-1.176, 7.804, 13.699], [-1.212, 3.848, 13.615], [4.709, 5.807, 13.73], [1.641, 9.728, 14.154], [1.656, 5.775, 14.203], [1.644, 1.94, 14.201], [-0.645, 1.974, 15.164], [-0.625, 5.801, 15.176], [-0.618, 9.691, 15.201], [3.1, 3.857, 16.072], [3.077, 7.787, 16.048], [-2.957, 5.816, 16.086], [5.94, 5.835, 16.764], [-0.138, 3.886, 16.803], [-0.134, 7.742, 16.799], [1.603, 5.82, 16.92], [1.578, 9.709, 16.921], [1.586, 1.934, 16.917], [-4.095, 5.822, 18.604], [1.984, 3.88, 18.585], [1.986, 7.758, 18.588], [3.718, 5.823, 18.689], [-2.362, 3.881, 18.708], [-2.359, 7.759, 18.706], [0.437, 5.819, 19.375], [0.434, 9.698, 19.375], [0.433, 1.946, 19.373], [-1.875, 5.826, 20.321], [-1.874, 9.695, 20.316], [4.203, 7.751, 20.322], [-4.18, 5.825, 21.276], [1.894, 3.883, 21.266], [1.888, 7.758, 21.266], [4.688, 5.818, 21.937], [-1.39, 3.886, 21.933], [-1.393, 7.762, 21.95], [0.342, 5.817, 22.052], [0.342, 9.697, 22.05], [0.349, 1.951, 22.04], [-5.328, 5.838, 23.723], [0.739, 3.87, 23.725], [0.723, 7.757, 23.716], [2.458, 5.821, 23.834], [2.459, 9.683, 23.837], [-3.616, 7.772, 23.878]]}, "structure_relaxed_in_r2scan": {"lattice_angstrom": [[6.077, 5.808, 0.0], [-6.077, 5.808, 0.0], [0.598, -5.357, 40.869]], "species": ["Sn", "Sn", "Sn", "Ni", "Ni", "Ni", "Sn", "Sn", "Sn", "Sn", "Sn", "Sn", "Ni", "O", "O", "O", "O", "O", "O", "O", "O", "Ga", "Ga", "Ga", "Ga", "Ga", "Ga", "Ga", "Ga", "O", "O", "O", "O", "O", "O", "O", "O", "Ga", "Ga", "Ga", "Ga", "Ga", "Ga", "Ga", "Ga", "O", "O", "O", "O", "O", "O", "O", "O", "O", "O", "O", "O", "O", "O", "O", "O", "Ga", "Ga", "Ga", "Ga", "Ga", "Ga", "Ga", "Ga", "O", "O", "O", "O", "O", "O", "O", "O", "Ga", "Ga", "Ga", "Ga", "Ga", "Ga", "Ga", "Ga", "O", "O", "O", "O", "O", "O", "O", "O", "O", "O", "O", "O", "O", "O", "O", "O", "Ga", "Ga", "Ga", "Ga", "Ga", "Ga", "Ga", "Ga", "O", "O", "O", "O", "O", "O", "O", "O", "Ga", "Ga", "Ga", "Ga", "Ga", "Ga", "Ga", "Ga", "O", "O", "O", "O", "O", "O", "O", "O", "O", "O", "O", "O", "O", "O", "O", "O", "Ga", "Ga", "Ga", "Ga", "Ga", "Ga", "Ga", "Ga", "O", "O", "O", "O", "O", "O", "O", "O", "Ga", "Ga", "Ga", "Ga", "Ga", "Ga", "Ga", "Ga", "O", "O", "O", "O", "O", "O", "O", "O", "Ni", "Sn", "Sn", "Sn", "Sn", "Sn", "Sn", "Ni", "Ni", "Ni", "Sn", "Sn", "Sn", "Sn", "Sn", "Sn", "Ni", "Ni", "Ni", "Ni", "Ni", "Ni", "Sn", "Sn", "Sn", "Sn", "Sn", "Sn", "Ni", "Ni", "Ni", "Sn", "Sn", "Sn", "Sn", "Sn", "Sn", "Ni", "Ni", "Ni", "Ni", "Ni", "Ni", "Sn", "Sn", "Sn"], "cartesian_positions_angstrom": [[-1.494, 7.297, -16.345], [-1.457, 3.458, -16.152], [4.629, 5.342, -16.145], [2.244, 5.328, -15.343], [-3.817, 7.321, -15.383], [2.224, 9.243, -15.352], [-0.058, 9.164, -14.329], [-0.009, 1.529, -14.292], [-0.024, 5.41, -14.303], [3.024, 7.28, -13.91], [-3.335, 5.329, -13.804], [2.754, 3.453, -13.742], [-1.686, 7.255, -13.789], [-1.504, 7.476, -11.034], [1.518, 7.5, -10.971], [1.47, 1.682, -10.962], [1.521, 10.026, -10.954], [-1.544, 4.202, -10.947], [-1.539, 1.686, -10.929], [-1.497, 10.03, -10.928], [1.453, 4.23, -10.923], [3.019, 2.956, -10.822], [-0.007, 8.759, -10.724], [-0.027, 2.945, -10.687], [-3.046, 2.947, -10.678], [-1.53, 5.86, -10.087], [-4.57, 5.863, -10.056], [1.497, 5.869, -10.049], [4.551, 5.854, -10.042], [-3.042, 5.87, -9.017], [-0.027, 5.885, -9.005], [3.021, 5.876, -9.004], [-0.004, 0.061, -8.992], [3.031, 2.912, -8.884], [-0.002, 8.721, -8.828], [-0.019, 2.92, -8.799], [-3.051, 2.924, -8.792], [-1.542, 8.754, -7.834], [1.531, 2.947, -7.826], [1.5, 8.759, -7.78], [-1.53, 2.952, -7.771], [-3.044, 5.774, -7.055], [-0.009, 5.764, -7.053], [3.03, 5.758, -7.051], [-0.008, 11.569, -7.047], [4.546, 4.556, -6.968], [1.514, 4.56, -6.966], [-4.564, 4.569, -6.943], [-1.53, 4.571, -6.938], [-1.53, 7.162, -6.871], [-4.554, 7.159, -6.87], [1.51, 7.15, -6.86], [4.55, 7.147, -6.858], [-3.042, 5.974, -5.035], [-0.003, 0.163, -5.04], [-0.003, 5.971, -5.04], [3.035, 5.969, -5.039], [-3.038, 8.578, -4.931], [0.0, 2.77, -4.931], [0.0, 8.578, -4.931], [3.038, 8.578, -4.931], [-1.519, 7.369, -4.864], [1.519, 1.561, -4.864], [1.519, 7.369, -4.864], [-1.519, 1.561, -4.864], [-3.038, 4.38, -4.054], [0.0, 10.188, -4.054], [0.0, 4.38, -4.054], [3.038, 4.38, -4.054], [-1.519, 4.423, -3.02], [-4.557, 4.423, -3.02], [1.519, 4.423, -3.02], [4.557, 4.423, -3.02], [-1.519, 7.234, -2.931], [-4.557, 7.234, -2.931], [1.519, 7.234, -2.931], [4.557, 7.234, -2.931], [0.0, 7.276, -1.897], [-3.038, 7.276, -1.897], [3.038, 7.276, -1.897], [0.0, 1.469, -1.897], [-1.519, 4.288, -1.087], [1.519, 10.096, -1.087], [1.519, 4.288, -1.087], [-1.519, 10.096, -1.087], [0.0, 3.079, -1.02], [-3.038, 3.079, -1.02], [3.038, 3.079, -1.02], [0.0, 8.886, -1.02], [0.0, 5.69, -0.913], [-3.038, 5.69, -0.913], [3.038, 5.69, -0.913], [0.0, 11.498, -0.913], [-1.519, 4.504, 0.913], [-4.557, 4.504, 0.913], [1.519, 4.504, 0.913], [4.557, 4.504, 0.913], [-1.519, 7.116, 1.02], [-4.557, 7.116, 1.02], [1.519, 7.116, 1.02], [4.557, 7.116, 1.02], [0.0, 5.907, 1.087], [-3.038, 5.907, 1.087], [3.038, 5.907, 1.087], [0.0, 0.099, 1.087], [-1.519, 2.918, 1.897], [1.519, 8.726, 1.897], [1.519, 2.918, 1.897], [-1.519, 8.726, 1.897], [0.0, 2.961, 2.931], [-3.038, 2.961, 2.931], [3.038, 2.961, 2.931], [0.0, 8.769, 2.931], [0.0, 5.772, 3.02], [-3.038, 5.772, 3.02], [3.038, 5.772, 3.02], [0.0, 11.58, 3.02], [1.519, 5.814, 4.054], [-1.519, 5.814, 4.054], [4.557, 5.814, 4.054], [-4.557, 5.814, 4.054], [0.0, 2.826, 4.864], [3.038, 8.634, 4.864], [-3.038, 8.634, 4.864], [0.0, 8.634, 4.864], [1.519, 1.616, 4.931], [-1.519, 1.616, 4.931], [-1.519, 7.424, 4.931], [1.519, 7.424, 4.931], [1.523, 4.224, 5.037], [-1.514, 4.225, 5.036], [-1.515, 10.03, 5.034], [1.523, 10.032, 5.038], [-3.03, 3.052, 6.857], [0.007, 3.049, 6.858], [3.049, 3.038, 6.868], [0.001, 8.849, 6.868], [3.05, 5.629, 6.936], [0.013, 11.439, 6.938], [-3.026, 5.645, 6.952], [0.0, 5.64, 6.955], [1.524, 4.438, 7.04], [4.568, 4.428, 7.043], [-4.544, 4.438, 7.047], [-1.514, 4.44, 7.05], [3.051, 7.248, 7.77], [0.021, 1.44, 7.776], [-0.01, 7.251, 7.816], [-3.017, 7.251, 7.823], [4.573, 7.286, 8.789], [1.537, 7.289, 8.793], [-4.552, 7.273, 8.823], [-1.512, 7.275, 8.872], [1.527, 4.325, 8.983], [-1.498, 10.142, 8.996], [1.546, 10.155, 9.0], [-1.515, 4.335, 9.01], [3.048, 4.34, 10.033], [0.023, 10.165, 10.044], [0.015, 4.353, 10.043], [-3.026, 4.348, 10.078], [4.566, 7.259, 10.675], [1.548, 7.256, 10.68], [-4.547, 7.265, 10.719], [-1.5, 7.264, 10.803], [3.057, 5.992, 10.891], [0.049, 5.991, 10.926], [0.006, 0.192, 10.943], [-3.055, 8.529, 10.944], [0.064, 8.537, 10.942], [3.063, 8.508, 10.96], [0.001, 2.72, 10.965], [-3.047, 5.975, 11.006], [-2.786, 5.799, 13.708], [-1.133, 7.774, 13.723], [-1.169, 3.832, 13.736], [4.663, 5.802, 13.845], [1.64, 9.736, 14.234], [1.622, 5.837, 14.228], [1.66, 1.877, 14.278], [-0.616, 1.955, 15.292], [-0.643, 5.804, 15.318], [-0.622, 9.664, 15.282], [3.066, 3.857, 16.077], [3.072, 7.778, 16.093], [-2.963, 5.8, 16.276], [5.924, 5.806, 16.832], [-0.153, 3.881, 16.884], [-0.159, 7.742, 16.869], [1.577, 5.819, 16.981], [1.555, 9.68, 17.019], [1.558, 1.935, 17.025], [-4.123, 5.806, 18.707], [1.948, 3.887, 18.654], [1.959, 7.741, 18.655], [3.699, 5.811, 18.742], [-2.382, 3.866, 18.781], [-2.388, 7.756, 18.778], [0.396, 5.817, 19.452], [0.385, 9.681, 19.441], [0.384, 1.935, 19.436], [-1.92, 5.82, 20.413], [-1.929, 9.682, 20.393], [4.154, 7.738, 20.398], [-4.235, 5.812, 21.362], [1.84, 3.874, 21.359], [1.839, 7.751, 21.354], [4.608, 5.796, 22.023], [-1.46, 3.882, 22.026], [-1.476, 7.757, 22.062], [0.272, 5.825, 22.147], [0.274, 9.675, 22.135], [0.278, 1.937, 22.096], [-5.419, 5.812, 23.773], [0.666, 3.878, 23.784], [0.643, 7.754, 23.822], [2.372, 5.823, 23.931], [2.376, 9.686, 23.923], [-3.702, 7.738, 23.971]]}}, {"contact_face": "(001)", "contact_strains_percent": [5.9, 1.2], "area_angstrom2": 52.9, "formula": "Ga48Ni18O72Sn30", "electron_barrier_eV": 0.7, "hole_barrier_eV": 3.49, "interface_energy_J_per_m2": 1.26, "rough_electron_barriers_at_the_semiconductors_upper_and_lower_faces_from_the_field_in_its_middle_eV": [1.13, 0.26], "k_mesh": [4, 4, 1], "largest_force_eV_per_angstrom": 0.094, "relaxation_settled": true, "thickest_mixed_layer_angstrom": 0.0, "contact_atoms": 48, "contact_atoms_over_3.6_angstrom_from_the_semiconductors": 42, "structure_from_the_learned_potential": {"lattice_angstrom": [[3.038, 5.808, 0.0], [-6.077, 5.808, 0.0], [1.352, -1.566, 44.025]], "species": ["Sn", "Sn", "Sn", "Sn", "Ni", "Ni", "Sn", "Sn", "Sn", "Sn", "O", "O", "O", "O", "O", "O", "Ga", "Ga", "Ga", "Ga", "Ga", "Ga", "O", "O", "O", "O", "O", "O", "Ga", "Ga", "Ga", "Ga", "Ga", "Ga", "O", "O", "O", "O", "O", "O", "O", "O", "O", "O", "O", "O", "Ga", "Ga", "Ga", "Ga", "Ga", "Ga", "O", "O", "O", "O", "O", "O", "Ga", "Ga", "Ga", "Ga", "Ga", "Ga", "O", "O", "O", "O", "O", "O", "O", "O", "O", "O", "O", "O", "Ga", "Ga", "Ga", "Ga", "Ga", "Ga", "O", "O", "O", "O", "O", "O", "Ga", "Ga", "Ga", "Ga", "Ga", "Ga", "O", "O", "O", "O", "O", "O", "O", "O", "O", "O", "O", "O", "Ga", "Ga", "Ga", "Ga", "Ga", "Ga", "O", "O", "O", "O", "O", "O", "Ga", "Ga", "Ga", "Ga", "Ga", "Ga", "O", "O", "O", "O", "O", "O", "Sn", "Sn", "Sn", "Sn", "Sn", "Sn", "Ni", "Ni", "Ni", "Ni", "Sn", "Sn", "Sn", "Sn", "Ni", "Ni", "Sn", "Sn", "Sn", "Sn", "Ni", "Ni", "Ni", "Ni", "Sn", "Sn", "Sn", "Sn", "Ni", "Ni", "Sn", "Sn", "Sn", "Sn", "Ni", "Ni", "Ni", "Ni"], "cartesian_positions_angstrom": [[0.716, 3.641, -16.53], [-2.329, 6.546, -16.532], [-1.588, 1.386, -15.854], [-4.613, 4.303, -15.823], [-0.341, 5.519, -14.954], [-3.382, 8.427, -14.946], [-5.128, 6.83, -14.058], [-2.016, 3.854, -14.06], [1.741, 4.66, -13.694], [-1.306, 7.532, -13.71], [-1.523, 7.454, -11.088], [-1.525, 1.679, -11.033], [1.514, 4.233, -11.079], [-4.553, 7.502, -10.992], [-1.524, 9.996, -10.991], [-1.503, 4.206, -10.98], [-3.022, 2.961, -10.741], [-3.038, 8.748, -10.722], [-0.015, 2.918, -10.726], [1.518, 5.867, -10.093], [-1.514, 5.842, -10.079], [-4.556, 5.843, -10.086], [0.007, 5.87, -9.053], [-3.034, 5.876, -9.054], [-0.004, 0.047, -9.058], [-3.044, 2.895, -8.861], [-3.038, 8.72, -8.852], [0.006, 2.917, -8.852], [-1.521, 2.944, -7.814], [-1.516, 8.754, -7.805], [1.52, 2.943, -7.8], [0.001, 5.767, -7.054], [-3.037, 5.769, -7.056], [-3.039, 11.576, -7.056], [-1.519, 4.569, -7.009], [-4.556, 4.572, -7.006], [1.521, 4.569, -6.996], [-1.518, 7.153, -6.896], [1.522, 7.153, -6.899], [-4.557, 7.149, -6.896], [-3.038, 5.964, -5.069], [0.001, 0.156, -5.068], [-0.0, 5.964, -5.069], [-3.038, 8.578, -4.931], [0.0, 2.77, -4.931], [0.0, 8.578, -4.931], [-1.519, 7.369, -4.864], [-4.557, 7.369, -4.864], [-1.519, 1.561, -4.864], [-3.038, 4.38, -4.054], [-3.038, 10.188, -4.054], [0.0, 4.38, -4.054], [-1.519, 4.423, -3.02], [-4.557, 4.423, -3.02], [1.519, 4.423, -3.02], [-1.519, 7.234, -2.931], [-4.557, 7.234, -2.931], [1.519, 7.234, -2.931], [0.0, 7.276, -1.897], [-3.038, 7.276, -1.897], [0.0, 1.469, -1.897], [-1.519, 4.288, -1.087], [-1.519, 10.096, -1.087], [1.519, 4.288, -1.087], [0.0, 3.079, -1.02], [-3.038, 3.079, -1.02], [-3.038, 8.886, -1.02], [0.0, 5.69, -0.913], [-3.038, 5.69, -0.913], [-3.038, 11.498, -0.913], [-1.519, 4.504, 0.913], [-4.557, 4.504, 0.913], [1.519, 4.504, 0.913], [-1.519, 7.116, 1.02], [-4.557, 7.116, 1.02], [1.519, 7.116, 1.02], [0.0, 5.907, 1.087], [-3.038, 5.907, 1.087], [0.0, 0.099, 1.087], [-1.519, 2.918, 1.897], [-1.519, 8.726, 1.897], [1.519, 2.918, 1.897], [0.0, 2.961, 2.931], [-3.038, 2.961, 2.931], [-3.038, 8.769, 2.931], [0.0, 5.772, 3.02], [-3.038, 5.772, 3.02], [-3.038, 11.58, 3.02], [1.519, 5.814, 4.054], [-1.519, 5.814, 4.054], [-4.557, 5.814, 4.054], [0.0, 2.826, 4.864], [0.0, 8.634, 4.864], [-3.038, 8.634, 4.864], [-4.557, 7.424, 4.931], [-1.519, 1.616, 4.931], [-1.519, 7.424, 4.931], [1.52, 4.229, 5.056], [-1.52, 4.229, 5.056], [-1.521, 10.037, 5.057], [-3.039, 3.045, 6.876], [0.002, 3.04, 6.88], [-3.04, 8.848, 6.882], [-0.001, 5.624, 6.967], [-3.042, 5.628, 6.976], [-3.038, 11.434, 6.978], [-1.522, 4.43, 7.059], [1.518, 4.428, 7.061], [-4.56, 4.429, 7.063], [0.0, 7.247, 7.783], [0.007, 1.44, 7.803], [-3.042, 7.248, 7.806], [1.514, 7.277, 8.821], [-1.513, 7.279, 8.825], [-4.557, 7.281, 8.848], [-1.521, 4.323, 9.032], [1.516, 4.323, 9.037], [-1.519, 10.129, 9.041], [-3.041, 10.152, 10.084], [-0.004, 4.343, 10.078], [-3.036, 4.335, 10.084], [1.518, 7.255, 10.7], [-1.515, 7.258, 10.705], [-4.566, 7.244, 10.744], [-0.019, 0.18, 10.975], [-3.021, 5.983, 10.981], [-0.002, 5.979, 11.008], [0.002, 8.504, 11.003], [-0.017, 2.713, 11.005], [-3.028, 8.516, 11.013], [-1.217, 4.638, 13.719], [-4.289, 7.482, 13.813], [-1.091, 7.766, 15.016], [1.959, 4.876, 15.035], [-0.141, 2.738, 15.91], [-3.152, 5.606, 15.918], [-3.509, 8.29, 16.101], [-0.472, 5.381, 16.098], [-1.671, 7.15, 17.612], [1.367, 4.245, 17.618], [1.05, 6.881, 17.638], [-1.987, 9.782, 17.642], [-4.374, 7.423, 18.34], [-1.326, 4.523, 18.35], [2.972, 5.775, 19.203], [-0.065, 8.68, 19.203], [-1.824, 7.033, 20.173], [1.22, 4.126, 20.176], [-4.233, 4.669, 20.732], [-1.196, 1.765, 20.731], [-4.526, 7.324, 20.903], [-1.488, 4.421, 20.91], [-2.704, 6.176, 22.456], [0.335, 3.272, 22.458], [-2.989, 8.837, 22.61], [0.05, 5.932, 22.609], [-5.388, 6.48, 23.2], [-2.348, 3.576, 23.204], [1.969, 4.839, 24.137], [-1.07, 7.742, 24.133], [-2.833, 6.088, 25.033], [0.207, 3.185, 25.036], [-2.182, 9.546, 25.672], [0.849, 6.646, 25.673], [-5.515, 6.393, 25.766], [-2.479, 3.487, 25.772], [-3.682, 5.255, 27.34], [-0.646, 2.352, 27.342]]}, "structure_relaxed_in_r2scan": {"lattice_angstrom": [[3.038, 5.808, 0.0], [-6.077, 5.808, 0.0], [1.32, -1.565, 44.119]], "species": ["Sn", "Sn", "Sn", "Sn", "Ni", "Ni", "Sn", "Sn", "Sn", "Sn", "O", "O", "O", "O", "O", "O", "Ga", "Ga", "Ga", "Ga", "Ga", "Ga", "O", "O", "O", "O", "O", "O", "Ga", "Ga", "Ga", "Ga", "Ga", "Ga", "O", "O", "O", "O", "O", "O", "O", "O", "O", "O", "O", "O", "Ga", "Ga", "Ga", "Ga", "Ga", "Ga", "O", "O", "O", "O", "O", "O", "Ga", "Ga", "Ga", "Ga", "Ga", "Ga", "O", "O", "O", "O", "O", "O", "O", "O", "O", "O", "O", "O", "Ga", "Ga", "Ga", "Ga", "Ga", "Ga", "O", "O", "O", "O", "O", "O", "Ga", "Ga", "Ga", "Ga", "Ga", "Ga", "O", "O", "O", "O", "O", "O", "O", "O", "O", "O", "O", "O", "Ga", "Ga", "Ga", "Ga", "Ga", "Ga", "O", "O", "O", "O", "O", "O", "Ga", "Ga", "Ga", "Ga", "Ga", "Ga", "O", "O", "O", "O", "O", "O", "Sn", "Sn", "Sn", "Sn", "Sn", "Sn", "Ni", "Ni", "Ni", "Ni", "Sn", "Sn", "Sn", "Sn", "Ni", "Ni", "Sn", "Sn", "Sn", "Sn", "Ni", "Ni", "Ni", "Ni", "Sn", "Sn", "Sn", "Sn", "Ni", "Ni", "Sn", "Sn", "Sn", "Sn", "Ni", "Ni", "Ni", "Ni"], "cartesian_positions_angstrom": [[0.698, 3.664, -16.663], [-2.353, 6.578, -16.669], [-1.61, 1.458, -15.859], [-4.64, 4.362, -15.837], [-0.35, 5.521, -15.092], [-3.387, 8.434, -15.068], [-5.103, 6.835, -14.096], [-2.045, 3.908, -14.098], [1.789, 4.718, -13.864], [-1.26, 7.569, -13.864], [-1.529, 7.465, -10.991], [-1.515, 1.676, -10.967], [1.512, 4.206, -10.979], [-4.555, 7.495, -10.928], [-1.528, 9.997, -10.936], [-1.5, 4.2, -10.908], [-3.028, 2.947, -10.756], [-3.04, 8.741, -10.711], [-0.007, 2.921, -10.702], [1.518, 5.853, -10.074], [-1.516, 5.845, -10.05], [-4.56, 5.839, -10.067], [0.008, 5.865, -9.007], [-3.041, 5.866, -9.008], [-0.006, 0.046, -9.013], [-3.042, 2.904, -8.841], [-3.039, 8.724, -8.817], [0.005, 2.913, -8.809], [-1.528, 2.944, -7.809], [-1.513, 8.754, -7.806], [1.522, 2.945, -7.789], [0.001, 5.76, -7.053], [-3.038, 5.762, -7.053], [-3.039, 11.569, -7.056], [-1.521, 4.56, -6.961], [-4.556, 4.56, -6.956], [1.521, 4.561, -6.947], [-1.518, 7.152, -6.867], [1.518, 7.152, -6.866], [-4.557, 7.148, -6.862], [-3.037, 5.969, -5.041], [0.0, 0.162, -5.04], [-0.001, 5.97, -5.041], [-3.038, 8.578, -4.931], [0.0, 2.77, -4.931], [0.0, 8.578, -4.931], [-1.519, 7.369, -4.864], [-4.557, 7.369, -4.864], [-1.519, 1.561, -4.864], [-3.038, 4.38, -4.054], [-3.038, 10.188, -4.054], [0.0, 4.38, -4.054], [-1.519, 4.423, -3.02], [-4.557, 4.423, -3.02], [1.519, 4.423, -3.02], [-1.519, 7.234, -2.931], [-4.557, 7.234, -2.931], [1.519, 7.234, -2.931], [0.0, 7.276, -1.897], [-3.038, 7.276, -1.897], [0.0, 1.469, -1.897], [-1.519, 4.288, -1.087], [-1.519, 10.096, -1.087], [1.519, 4.288, -1.087], [0.0, 3.079, -1.02], [-3.038, 3.079, -1.02], [-3.038, 8.886, -1.02], [0.0, 5.69, -0.913], [-3.038, 5.69, -0.913], [-3.038, 11.498, -0.913], [-1.519, 4.504, 0.913], [-4.557, 4.504, 0.913], [1.519, 4.504, 0.913], [-1.519, 7.116, 1.02], [-4.557, 7.116, 1.02], [1.519, 7.116, 1.02], [0.0, 5.907, 1.087], [-3.038, 5.907, 1.087], [0.0, 0.099, 1.087], [-1.519, 2.918, 1.897], [-1.519, 8.726, 1.897], [1.519, 2.918, 1.897], [0.0, 2.961, 2.931], [-3.038, 2.961, 2.931], [-3.038, 8.769, 2.931], [0.0, 5.772, 3.02], [-3.038, 5.772, 3.02], [-3.038, 11.58, 3.02], [1.519, 5.814, 4.054], [-1.519, 5.814, 4.054], [-4.557, 5.814, 4.054], [0.0, 2.826, 4.864], [0.0, 8.634, 4.864], [-3.038, 8.634, 4.864], [-4.557, 7.424, 4.931], [-1.519, 1.616, 4.931], [-1.519, 7.424, 4.931], [1.524, 4.222, 5.028], [-1.517, 4.222, 5.028], [-1.519, 10.03, 5.029], [-3.034, 3.049, 6.85], [0.009, 3.04, 6.858], [-3.038, 8.849, 6.861], [0.007, 5.63, 6.926], [-3.037, 5.638, 6.943], [-3.029, 11.444, 6.947], [-1.515, 4.436, 7.054], [1.527, 4.432, 7.057], [-4.553, 4.435, 7.059], [0.007, 7.246, 7.771], [0.021, 1.441, 7.81], [-3.046, 7.247, 7.814], [1.52, 7.279, 8.793], [-1.505, 7.28, 8.795], [-4.551, 7.282, 8.852], [-1.509, 4.33, 8.996], [1.525, 4.334, 9.004], [-1.507, 10.139, 9.005], [-3.029, 10.159, 10.065], [0.006, 4.346, 10.062], [-3.024, 4.34, 10.064], [1.526, 7.258, 10.687], [-1.504, 7.265, 10.689], [-4.552, 7.251, 10.788], [-0.016, 0.185, 10.934], [-3.003, 5.992, 10.916], [0.012, 5.995, 10.943], [0.012, 8.507, 10.949], [-0.013, 2.711, 10.946], [-3.002, 8.526, 10.955], [-1.174, 4.611, 13.724], [-4.196, 7.466, 13.797], [-1.132, 7.753, 14.99], [1.899, 4.878, 15.011], [-0.112, 2.716, 15.928], [-3.13, 5.582, 15.942], [-3.512, 8.283, 16.113], [-0.475, 5.368, 16.134], [-1.643, 7.16, 17.61], [1.407, 4.252, 17.618], [1.075, 6.873, 17.633], [-1.964, 9.775, 17.637], [-4.384, 7.423, 18.351], [-1.337, 4.516, 18.368], [2.984, 5.768, 19.223], [-0.055, 8.666, 19.222], [-1.822, 7.031, 20.169], [1.223, 4.125, 20.173], [-4.239, 4.64, 20.764], [-1.206, 1.735, 20.767], [-4.553, 7.29, 20.918], [-1.515, 4.389, 20.924], [-2.685, 6.191, 22.469], [0.351, 3.287, 22.467], [-3.006, 8.853, 22.603], [0.034, 5.95, 22.604], [-5.411, 6.472, 23.232], [-2.372, 3.568, 23.236], [1.918, 4.843, 24.129], [-1.122, 7.747, 24.125], [-2.868, 6.084, 25.047], [0.175, 3.178, 25.047], [-2.245, 9.543, 25.703], [0.794, 6.643, 25.704], [-5.628, 6.356, 25.805], [-2.593, 3.45, 25.812], [-3.733, 5.3, 27.354], [-0.69, 2.406, 27.354]]}}], "notes_on_the_results": {"notes": ["at electron barriers under 0.31 eV the Fermi level is inside r²SCAN's own conduction band, whose electrons may hold the barrier up", "the search could add or remove atoms at the chemical potentials given, as if from a reservoir, and the interface energy includes what that gained; had the two crystals been their only source, with pure elements left over, the same cells would give 1.43 J/m², or less if those elements reacted in turn", "the valence edge is the highest level on the k-mesh, without spin–orbit coupling, so the gap and the hole barrier may be a little over this method's converged values"]}, "run_times": ["structure search with the learned potential PET-MAD, 3 runs (159 to 219 atoms): 938 to 1,148 s each on 16 vCPUs (AMD EPYC).", "r²SCAN relaxation, 3 runs (159 to 219 atoms): 203 to 534 s each on 16 vCPUs (AMD EPYC).", "r²SCAN single point (159 atoms): 909 s on 16 vCPUs (Intel Xeon).", "r²SCAN single point (219 atoms): 302 s on 60 vCPUs (Intel Xeon).", "r²SCAN single point (168 atoms): 224 s on 16 vCPUs (AMD EPYC)."]}